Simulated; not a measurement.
{"fragment": "CH2CHC", "formula": "C3H3", "face": "ε-TaN(10-11)", "about": "Part of a network of reactions for the thermal atomic layer deposition of TaN on itself. The slab was cut from the crystal at rev-vdW-DF2's lattice (a = 5.210, c = 2.913 Å), and is 9.2 Å thick, with its lowest 58% of atoms held and N outermost. In rev-vdW-DF2 it had the lowest surface energy of 12 endings with the film's own formula, of 4 low-index faces that aren't polar, each in its smallest cell. In rev-vdW-DF2's tests of this slab with Cl, CO and an adatom, a finer k-mesh than the energies' moved an energy of adsorption by up to 0.02 eV (0.7%), a wider cell (where the site was the same) by 0.006 eV (0.3%), and more held layers by 0.03 eV (1.1%), where the percentages are of those energies' mean size. Vibrations are taken on a rigid slab, so by the reduced mass the stretch of a bond to one of its N, other than H's, can be a quarter or more too low. The film is taken to be this form of the crystal, though it may grow in another, or be amorphous.", "method": "Plane-wave PAW DFT. rev-vdW-DF2 made the structures and vibrations, from starts that learned potentials proposed, and r²SCAN+rVV10, optB88-vdW and RPBE are single points on those structures. optB88-vdW is close kin to rev-vdW-DF2, so their agreement shows little, and RPBE has no dispersion, so it binds large fragments too weakly. A star marks what is adsorbed. Each fragment is alone in its cell on a clean face, where a film that grows is crowded and rough. Energies are electronic, with no zero-point energy unless they say so. The slab is Ta48N48, with its lowest 56 atoms held, in a cell of 1.12 nm² by 25 Å, with a dipole correction. Its k-mesh is 2×2 shifted for structures and 3×3 shifted for energies, which are extrapolated from a Gaussian smearing of 0.2 eV. Each energy had a search for lower electronic states. rev-vdW-DF2's also tested for a magnet, and the other methods have spin only where it found one. Free molecules and solids were relaxed in rev-vdW-DF2 too, in cells and meshes of their own, and each method has one cutoff for them and the slab. Atoms count as bonded within 1.22 times the sum of their covalent radii plus 0.1 Å, and hollows of different stacking aren't told apart. Wavenumbers are with the slab held still, so by the reduced mass the stretch of a bond to one of its atoms is too low, by up to about half where that atom is much the lighter.", "search": "The learned potential PET-MAD relaxed 112 starts, which were made by docking it at random sites. It then tried 64 changes to the lowest. Another learned potential relaxed 144 more starts. DFT relaxed 5 of the proposed structures.", "known_errors": ["Against 9 binding energies of H, O and small molecules on Ru, Rh and Ir, derived from measurements, the mean absolute error was 0.33 eV (29% of the mean size) in rev-vdW-DF2, 0.49 (43%) in r²SCAN+rVV10, 0.33 (29%) in optB88-vdW and 0.29 (25%) in RPBE. In rev-vdW-DF2, all of them were too strong. RPBE's error is mostly that of NH₃ and two alkanes, which it binds too weakly or not at all. In rev-vdW-DF2, 7 differences between them of over 0.2 eV (0.61 on average) were 25% off, and 100% had the right sign. So rev-vdW-DF2 missed our pass mark (0.2 eV and 25%, with differences under 50% off and 85% right in sign). Trends between faces are barely tested. No measured case had a halogen, a precursor or a large ligand, or was on Mo or a compound.", "A random 75 early fragments were searched again, about three times as hard and from another seed. In rev-vdW-DF2 that found a state over 0.1 eV lower (3% of a mean formation energy) in 6 of them, by at most 0.8 eV. The larger ones among them had had about 50 to 65 starts on PET-MAD, where later ones have 112."], "first_starts_that_became_something_else_on_PET-MAD": {"cyclo[CCH2CH]*": 2, "CH2CCH*": 1}, "formation_energy_eV": {"reaction": "3 CH4(g) → CH2CHC* + 4.5 H2(g)", "rev-vdW-DF2": 2.02, "r²SCAN+rVV10": 2.17, "optB88-vdW": 1.99, "RPBE": 3.14, "range": "1.15 eV, 49% of their mean size (0.18 eV without RPBE)", "signs": "agree"}, "in_rev-vdW-DF2": {"bonded": "C to 3 Ta; C to 2 Ta; C to 1 Ta", "bonds_to_the_slab_Å": {"C1–Ta(s)": [2.15, 2.18, 2.42], "C2–Ta(s)": [2.46, 2.49], "C4–Ta(s)": [2.18]}, "own_bonds_Å": {"C1–C2": 1.45, "C2–H3": 1.1, "C2–C4": 1.5, "C4–H5": 1.1, "C4–H6": 1.1}, "bader_charge_e": -1.53, "bader_charges_e": {"C1": -0.94, "C2": -0.31, "H3": 0.04, "C4": -0.37, "H5": 0.03, "H6": 0.02}, "work_function_eV": {"clean": 4.28, "with_it": 4.47}, "d_band_centre_of_the_bonded_atoms_when_clean_eV": 0.9, "largest_move_of_a_slab_atom_Å": 0.21, "wavenumbers_cm-1": "161 267 300 424 474 520 582 606 794 914 932 1070 1133 1255 1380 2934 2978 3052", "poses_and_their_eV_above_it_on_the_structures_mesh": [["C to 3 Ta; C to 2 Ta; C to 1 Ta", 0.0], ["C to 3 Ta; C to 1 Ta (×2)", 0.05], ["C to 3 Ta; C to 1 Ta", 0.2], ["C to 3 Ta; C to 1 Ta (×2)", 0.21], ["C to 1 N and 2 Ta; C to 2 Ta; C to 1 Ta", 0.29]], "structure_Å": "C1 0.00 0.00 0.43; C2 0.76 1.07 1.03; H3 1.73 0.84 1.52; C4 0.05 2.28 1.55; H5 -1.00 2.10 1.82; H6 0.59 2.84 2.33; Ta(s) 1.74 0.48 -1.18; Ta(s) -1.71 0.40 -0.81; Ta(s) 0.44 -1.94 -0.46; Ta(s) 0.49 3.01 -0.46"}, "run_times": ["a search for a fragment's poses with the learned potential PET-MAD (102 atoms): 489 s on 16 vCPUs (AMD EPYC).", "relaxations with a learned potential, and not DFT (102 atoms): 25 s on one shared H100.", "rev-vdW-DF2 relaxation of a slab, 6 runs (96 to 102 atoms): 72 to 650 s each on 16 vCPUs (AMD EPYC, Intel Xeon).", "rev-vdW-DF2 single point on a slab, with a search for lower electronic states, 4 runs (96 to 102 atoms): 51 to 1,149 s each on 16 vCPUs (AMD EPYC, Intel Xeon).", "r²SCAN+rVV10 single point on a slab, with a search for lower electronic states, 2 runs (96 to 102 atoms): 405 to 514 s each on 16 vCPUs (Intel Xeon).", "optB88-vdW single point on a slab, with a search for lower electronic states, 2 runs (96 to 102 atoms): 78 to 270 s each on 16 vCPUs (AMD EPYC, Intel Xeon).", "RPBE single point on a slab, with a search for lower electronic states, 2 runs (96 to 102 atoms): 84 to 153 s each on 16 vCPUs (AMD EPYC, Intel Xeon).", "rev-vdW-DF2 force constants of an adsorbate by finite differences in the DFT code (102 atoms): 2,036 s on 16 vCPUs (Intel Xeon)."]}